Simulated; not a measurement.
{"formula": "Ga2O3", "space_group": "C2/m", "property": "the elastic constants, and the bulk, shear and Young's moduli", "method": {"name": "small strains, starting from the crystal as relaxed in PBE", "program": "our DFT code", "run_in": "PBE", "as_run": ["Our DFT code strained the relaxed crystal, in PBE."], "in_general": "The cell is strained slightly along each independent direction, its atoms are relaxed, and the elastic constants are read from the stresses, in the ground state's own method and magnetic order. The moduli are Hill's means for a dense polycrystal at 0 K. They say how a perfect crystal gives at first, and nothing of when it yields or breaks. Our DFT code, VASP or ABINIT gives the forces and stresses, and our own scripts fit the constants to them. Outside our DFT code they also relax the atoms, and they correct VASP's stress for its cutoff."}, "notes": ["Our DFT code strained the relaxed crystal, in PBE."], "structure": {"cell": {"a": 12.455, "b": 3.083, "c": 5.877, "beta": 103.7}, "sites": [["Ga", "4i", 0.0899, 0, 0.2947], ["Ga", "4i", 0.3415, 0, 0.1858], ["O", "4i", 0.1635, 0, 0.6092], ["O", "4i", 0.1737, 0, 0.0643], ["O", "4i", 0.496, 0, 0.7567]], "relaxed_in": "PBE", "starting_structure": "a measured one from the Crystallography Open Database"}, "values": {"bulk_modulus_in_GPa": 156, "shear_modulus_in_GPa": 69, "Young's_modulus_in_GPa": 180}, "notes_on_the_results": {"notes": ["Elastic constants in GPa (atoms relaxed under strains of about 1%, x along a and y in the plane of a and b): C₁₁ = 210, C₁₂ = 111, C₁₃ = 115, C₂₂ = 311, C₂₃ = 66.4, C₃₃ = 309, C₄₄ = 43.0, C₅₅ = 65.3, C₆₆ = 89.0, C₁₅ = −16.2, C₂₅ = 12.2, C₃₅ = 7.1, C₄₆ = 15.5.", "A polycrystal, by Hill's mean: bulk modulus 156 GPa, shear modulus 68.8 GPa, Young's modulus 180 GPa, Poisson's ratio 0.31."]}, "run_times": {"this_calculation": ["Our DFT code, PBE relaxation in a fixed cell for the elastic constants, 5 runs (10 atoms, 160 k-points): from 23 s (5 steps) to 56 s (6 steps) on 4 vCPUs (Intel Xeon), summing to 3.4 min.", "Our DFT code, PBE relaxation in a fixed cell for the elastic constants, 4 runs (10 atoms, 160 k-points, 5 steps): 9 to 31 s each on 16 vCPUs (Intel Xeon), summing to 74 s.", "Together these used 33 vCPU-minutes."]}}